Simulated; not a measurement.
{"formula": "MgPt6Al", "space_group": "P4/mmm", "property": "relaxed structure and formation energy", "method": {"name": "r²SCAN", "program": "our DFT code", "known_error": "On alloys and other crystals with few anions or none in our tests, it missed measured formation enthalpies by 0.05 eV per atom and volumes by 1.5% on average. Its competing phases and elements may have used any of our builds. Put on one zero, their energies agreed within 0.13 meV per atom in nine of ten, but about one magnetic run in fifty ended in another state."}, "notes": ["A learned potential took the relaxation's first steps, and DFT finished it. No distortion of lower symmetry was looked for, except any that an order of spins or orbitals brings, so the crystal may be unstable against one.", "The values with spin–orbit coupling rest on a further run, with no atom moved. All the others leave it out. In our tests on six compounds, our DFT code and VASP differed by 0.01 eV per atom on average in the coupling's effect on the formation energy.", "The hull is built from a list of measured and predicted phases of these elements, in the same method. Most of those were relaxed by a learned potential and then loosely by DFT, which in a few left the potential's cell as it was.", "In our tests the cohesive energies of 22 transition metals missed by 0.4 eV per atom on average, and a compound carries its elements' errors in proportion.", "The states at the Fermi level are averaged over about 0.1 eV.", "A label such as Pt1 counts that element's sites, in the structure's order.", "The formation energy is relative to hcp Mg, fcc Pt and fcc Al.", "Our list of phases has no other structure of this formula, so none was compared."], "values": {"formation_energy_eV_per_atom": -0.673, "energy_above_hull_meV_per_atom": 8, "cohesive_energy_eV_per_atom": 5.6, "band_gap_eV": 0.0, "states_at_fermi_level_per_eV_per_atom": 0.73, "unenhanced_sommerfeld_coefficient_mJ_per_K2_per_mol_of_atoms": 1.72, "density_g_per_cm3": 16.99, "volume_Å3_per_atom": 14.93, "magnetic_order": "none", "formation_energy_with_spin_orbit_eV_per_atom": -0.645, "band_gap_with_spin_orbit_eV": 0.0, "states_at_fermi_level_with_spin_orbit_per_eV_per_atom": 0.74, "dimensions_of_bonding": 3, "is_polar": false, "nearest_neighbours_Å": {"Pt–Al": 2.73, "Pt–Pt": 2.73, "Mg–Pt": 2.77}, "neighbours": {"Mg": "12 Pt (4 at 2.77 and 8 at 2.79 Å) [cuboctahedron]", "Pt1": "4 Mg at 2.77 Å and 8 Pt at 2.79 Å [cuboctahedron]", "Pt2": "8 Pt at 2.73 Å and 4 Al at 2.77 Å [cuboctahedron]", "Pt3": "8 Pt (2 at 2.73, 4 at 2.77 and 2 at 2.79 Å), 2 Al at 2.73 Å and 2 Mg at 2.79 Å [cuboctahedron]", "Al": "12 Pt (8 at 2.73 and 4 at 2.77 Å) [cuboctahedron]"}, "shortest_distances_of_other_pairs_Å": {"Mg–Al": 3.9, "Mg–Mg": 3.91, "Al–Al": 3.91}, "lowest_mixture_of_other_formulas": [{"formula": "Pt3Al", "space_group": "P4/mbm", "share_of_atoms": 0.5, "formation_energy_eV_per_atom": -0.736, "structure_is_from": "the Materials Project"}, {"formula": "MgPt3", "space_group": "Pm-3m", "share_of_atoms": 0.5, "formation_energy_eV_per_atom": -0.625, "structure_is_from": "the Materials Project"}], "energy_above_that_mixture_meV_per_atom": 8}, "structure": {"cell": {"a": 3.911, "c": 7.808}, "sites": [["Mg", "1a", 0, 0, 0], ["Pt", "1c", 0.5, 0.5, 0], ["Pt", "1d", 0.5, 0.5, 0.5], ["Pt", "4i", 0, 0.5, 0.2554], ["Al", "1b", 0, 0, 0.5]], "relaxed_in": "r²SCAN", "before_relaxation": {"source": "a calculated one from the Alexandria database", "space_group": "P4/mmm", "cell": {"a": 3.944, "c": 7.865}, "sites": [["Mg", "1a", 0, 0, 0], ["Pt", "1c", 0.5, 0.5, 0], ["Pt", "1d", 0.5, 0.5, 0.5], ["Pt", "4i", 0, 0.5, 0.2557], ["Al", "1b", 0, 0, 0.5]]}}, "notes_on_the_results": {"notes": ["The relaxed crystal is itself among the listed phases, one from Alexandria.", "No lower state came from starting with parallel or opposed spins."]}, "run_times": {"relaxation_and_ground_state": ["The learned potential PET-MAD, first guess at the structure, which DFT may not use (8 atoms): 10 s on 4 vCPUs (Intel Xeon).", "Our DFT code, r²SCAN single point, 11 runs (8 atoms): from 7 s (294 k-points, light settings) to 18 s (294 k-points, spin-polarised, light settings) on 4 vCPUs (AMD EPYC), summing to 2.2 min.", "Our DFT code, r²SCAN relaxation (8 atoms, 294 k-points, 6 steps): 12 s on 4 vCPUs (AMD EPYC).", "Our DFT code, r²SCAN single point with band energies (8 atoms, 384 k-points, bands at 186 k-points): 15 s on 4 vCPUs (AMD EPYC).", "Our DFT code, r²SCAN single point with density of states (8 atoms, 144 k-points, 1,152-point k-mesh for the density of states): 14 s on 4 vCPUs (AMD EPYC).", "Our DFT code, r²SCAN+SOC single point with density of states (8 atoms, 144 k-points, 1,152-point k-mesh for the density of states): 17 s on 16 vCPUs (AMD EPYC).", "Together these used 17 vCPU-minutes."]}}